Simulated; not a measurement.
{"formula": "MnV2O6", "space_group": "C2/m", "property": "dielectric response", "method": {"name": "r²SCAN+U (U = 1.7 eV on Mn and 1 eV on V) finite displacements for the vibrations and the Born charges, by forces and Berry phases, and HSE06 perturbation theory for the electronic permittivity, at 0 K, in its magnetic order", "program": "dft", "known_error": "In our tests of this method on magnetic insulators in which HSE06 gave a value, most of them with a U, the electronic permittivity was typically 5% from the measured one (12 crystals, whose mean errors reached 10%), and the static one typically 7% (15, many measured at room temperature, whose mean errors reached 21%)."}, "notes": ["Perturbation theory here doesn't take r²SCAN with spin, so the electronic permittivity is HSE06's, on the same structure.", "The indices and the reflectance, at normal incidence, hold well below the gap and above the vibrations, and the polarisability is by Clausius and Mossotti's relation. A single permittivity is a mean over directions, and the single index and the reflectance follow from the mean electronic permittivity. The principal indices are listed lowest first, and the birefringence is their spread.", "Tensors have x along a and y in the plane of a and b, and a Born tensor is that of the atom at its site's listed position, with a row for each direction of the field. An element's sites are numbered in the structure's order.", "The listed frequencies are harmonic, at Γ and transverse, with each degenerate set given once. Stability away from Γ wasn't calculated.", "The remaining notes are on the crystal's structure and ground state.", "In our tests on oxides of divalent Mn or Ni, the gap in r²SCAN with a U was mostly too narrow, by up to 1.8 eV.", "r²SCAN+U can choose the wrong magnetic order, or give one to a crystal that really has none."], "caution": "Some of these results are doubtful; see the notes after them.", "structure": {"cell": {"a": 9.326, "b": 3.505, "c": 6.743, "beta": 112.81}, "sites": [["Mn", "2a", 0, 0, 0], ["V", "4i", 0.1894, 0, 0.6487], ["O", "4i", 0.0332, 0, 0.7129], ["O", "4i", 0.3061, 0, 0.4348], ["O", "4i", 0.344, 0, 0.8838]], "relaxed_in": "r²SCAN+U (U = 1.7 eV on Mn and 1 eV on V)", "starting_structure": "a measured one from the Crystallography Open Database"}, "values": {"static_permittivity": 18.0, "electronic_permittivity": 5.39, "ionic_permittivity": 12.6, "refractive_index": 2.32, "principal_refractive_indices": [2.17, 2.367, 2.421], "birefringence": 0.251, "reflectance_below_the_gap": 0.158, "electronic_polarisability_Å3_per_formula_unit": 14.4, "static_permittivity_tensor": [[20.0, 0, 2.7], [0, 23.9, 0], [2.7, 0, 10.1]], "electronic_permittivity_tensor": [[5.8, 0, 0.25], [0, 5.6, 0], [0.25, 0, 4.77]], "born_charges_e": [{"site": "Mn", "mean": 2.69, "tensor": [[2.91, 0, -0.72], [0, 2.43, 0], [0.34, 0, 2.74]]}, {"site": "V", "mean": 5.27, "tensor": [[5.42, 0, 0.94], [0, 6.74, 0], [-0.05, 0, 3.65]]}, {"site": "O1", "mean": -1.96, "tensor": [[-3.63, 0, 0.37], [0, -0.94, 0], [0.14, 0, -1.32]]}, {"site": "O2", "mean": -2.82, "tensor": [[-1.39, 0, 0.42], [0, -5.63, 0], [0.81, 0, -1.43]]}, {"site": "O3", "mean": -1.84, "tensor": [[-1.86, 0, -1.38], [0, -1.38, 0], [-1.07, 0, -2.27]]}], "infrared_active_frequencies_cm-1": [131, 161, 187, 278, 284, 333, 337, 393, 509, 515, 775, 852], "permittivity_that_each_adds": [0.32, 3.41, 0.93, 0.31, 2.01, 0.95, 0.22, 0.23, 2.81, 0.36, 0.76, 0.28], "other_optical_frequencies_cm-1": [159, 178, 217, 265, 286, 312, 345, 446, 512, 713, 811, 874], "highest_polar_longitudinal_frequency_cm-1": 962}, "ground_state": {"method": "r²SCAN+U", "program": "dft", "energy_above_hull_meV_per_atom": 0, "magnetic_order": "ferromagnetic", "kind_of_order_is_decided_in_this_method": false}, "notes_on_the_results": {"notes": ["Of the 12.6 that the ions add to the mean permittivity, 3.41 comes from the vibration at 161 cm⁻¹ (kinetic energy 69% Mn and 28% O), 2.81 from that at 509 cm⁻¹ (89% O and 11% V) and 2.01 from that at 284 cm⁻¹ (75% O and 25% V). The lowest vibration that adds 0.1 or more is at 131 cm⁻¹ (74% Mn and 17% V), and adds 0.32. The polar vibrations' mean frequency, weighted by what each adds and taken over inverse squares, is 233 cm⁻¹.", "The lowest optical vibration's kinetic energy is 74% Mn and 17% V, and the highest one's 83% O and 17% V.", "Where the gap without exact exchange is narrow or closed, as it is here, HSE06's electronic permittivity can be far off.", "The structure's symmetry forbids piezoelectricity.", "For comparison, the crystal was relaxed again and calculated wholly in PBEsol, with a U of 3.9 eV on Mn and 2.4 eV on V. Its volume there is 0.9% smaller. That gives a mean electronic permittivity of 6.54 and a static one of 21.8, with the lowest vibration at 126 cm⁻¹. That relaxation, and any run in PBEsol with phonons or Berry phases, count in this record's times, but not in its values.", "The remaining notes are on the crystal's structure and ground state.", "The magnetic order is undecided, since the lowest states are too close to rank with confidence.", "The gap depends on the order: in r²SCAN+U and on the same k-points, another state, with opposed spins and no net moment, has a gap that is 0.28 eV wider."]}, "run_times": {"this_property": ["r²SCAN+U finite-difference Γ-point phonons with their ground state (9 atoms, 240 k-points, spin-polarised): 3.9 min on 16 vCPUs (AMD EPYC).", "r²SCAN+U single point with Berry-phase polarisation, 19 runs (9 atoms, 726 k-points, spin-polarised): 37 s to 1.7 min each on 16 vCPUs (AMD EPYC), summing to 20 min.", "HSE06 single point (9 atoms, 72 k-points, spin-polarised): 14 s on 16 vCPUs (AMD EPYC).", "HSE06 DFPT permittivity and Born charges with their ground state (9 atoms, 72 k-points, spin-polarised): 18 min on 16 vCPUs (AMD EPYC).", "PBEsol+U single point, 2 runs (9 atoms, spin-polarised): 8 s (108 k-points) and 19 s (432 k-points) on 4 vCPUs (AMD EPYC).", "PBEsol+U relaxation (9 atoms, 108 k-points, spin-polarised, 8 steps): 21 s on 4 vCPUs (AMD EPYC).", "PBEsol+U single point with band energies, 2 runs (9 atoms, 432 k-points, spin-polarised): 8 s (bands at 60 k-points) and 10 s (bands at 179 k-points) on 16 vCPUs (AMD EPYC).", "PBEsol+U DFPT Γ-point phonons, permittivity and Born charges with their ground state (9 atoms, 240 k-points, 288-point k-mesh for the field's response in a reduced basis, spin-polarised): 4.3 min on 16 vCPUs (AMD EPYC).", "Together these used 13 vCPU-hours."]}}